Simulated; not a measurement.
{"formula": "C6H4BrN3O4", "space_group": "P2_1/c", "property": "Bader charges", "method": {"name": "r²SCAN+rVV10, with Bader's analysis of the density", "program": "our DFT code", "known_error": "In our tests on over 100 crystals, our DFT code's and VASP's mean charges of an element differed by 0.01 e in the median, and by about 0.3 e at most, in perchlorates, where our DFT code's match a calculation with all the electrons."}, "notes": ["Sites are numbered by element in the order of the structure's list, and are given only where an element's atoms differ by 0.05 e or more.", "A Bader charge is not an oxidation state: in a salt it's usually smaller, and in an alloy it also counts how the atoms share the space.", "Our own script averages the atoms' charges, and gives any maximum of the density on a bond between two like atoms of a non-metal or metalloid to those atoms."], "caution": "The crystal's structure or ground state is in some doubt; see the notes after the results.", "values": {"mean_charges_e": {"C": 0.23, "H": 0.33, "O": -0.51, "N": -0.21, "Br": -0.01}, "charges_of_unlike_sites_e": {"C1": 0.31, "C2": 0.66, "C3": -0.07, "C4": 0.08, "C5": 0.07, "C6": 0.31, "H1": 0.18, "H2": 0.5, "H3": 0.52, "H4": 0.13, "O1": -0.47, "O2": -0.5, "O3": -0.54, "O4": -0.51, "N1": 0.33, "N2": -1.31, "N3": 0.34}, "mean_basin_volumes_Å3": {"C": 9.3, "H": 4.0, "O": 15.6, "N": 10.2, "Br": 32.9}}, "structure": {"cell": {"a": 6.624, "b": 7.574, "c": 16.615, "beta": 107.76}, "sites": [["C", "4e", 0.0235, 0.1513, 0.3886], ["C", "4e", 0.055, 0.2058, 0.4741], ["C", "4e", 0.1239, 0.7108, 0.5106], ["C", "4e", 0.1651, 0.6815, 0.1748], ["C", "4e", 0.3101, 0.6811, 0.5729], ["C", "4e", 0.3291, 0.7358, 0.6553], ["H", "4e", 0.1827, 0.6388, 0.2384], ["H", "4e", 0.2465, 0.222, 0.5967], ["H", "4e", 0.357, 0.12, 0.5261], ["H", "4e", 0.4423, 0.6164, 0.5598], ["O", "4e", 0.1506, 0.0158, 0.2899], ["O", "4e", 0.3297, 0.1328, 0.7973], ["O", "4e", 0.3598, 0.0356, 0.418], ["O", "4e", 0.4604, 0.2605, 0.7073], ["N", "4e", 0.1868, 0.0625, 0.3634], ["N", "4e", 0.2339, 0.184, 0.5368], ["N", "4e", 0.4744, 0.2074, 0.7789], ["Br", "4e", 0.098, 0.6363, 0.3993]], "relaxed_in": "r²SCAN+rVV10", "starting_structure": "a measured one from the Crystallography Open Database"}, "ground_state": {"method": "r²SCAN+rVV10", "program": "our DFT code", "energy_above_hull_meV_per_atom": 548, "magnetic_order": "none"}, "notes_on_the_results": {"notes": ["The remaining notes are on the crystal's structure and ground state.", "In our tests on crystals of molecules, so narrow a gap in r²SCAN+rVV10 was typically 25 to 40% narrower than HSE06's, which may itself be too narrow."]}, "run_times": {"this_property": ["Our DFT code, r²SCAN+rVV10 single point with Bader charges (72 atoms, 60 k-points): 69 s on 16 vCPUs (Intel Xeon)."]}}